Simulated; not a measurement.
{"material": "amorphous Sb₁₉Sn₁₁Te₆₄S₆", "family": "selector and phase-change alloys", "design": {"base": "Te", "second": "S", "second_percent": 6, "third": "Sb", "third_percent": 19, "fourth": "Sn", "fourth_percent": 11}, "nominal_atomic_percent": {"S": 6.0, "Sb": 19.0, "Sn": 11.0, "Te": 64.0}, "method": "One cell of this glass, which learned potentials quenched from the melt and DFT then relaxed. One cell's values scatter about the glass's. The melts were cooled under a load, which was chosen to bring six trial glasses near their measured densities. So fast a quench leaves more disorder than a real glass has, and the composition may really crystallise or unmix. The cells were relaxed in r²SCAN+rVV10 at one k-point, without spin, first by VASP and then more tightly by our DFT code, which moved this cell's atoms by up to 0.06 Å. The density, the neighbours, the spectrum and HSE06's levels are our DFT code's, of the cells as it left them. The moduli, the formation energy and any dielectric constant are VASP's, of the cells as VASP had left them. A cell counts as relaxed if no force is over 0.15 eV/Å. A learned potential proposes how the ions follow a strain or a field, and directions in which it slides are pinned. That can leave one cell's modulus a fifth too high. The moduli are Voigt's averages, an upper bound. Neighbours are counted within 0.4 Å of the sum of their covalent radii but not across four-membered rings, and their means are over the atoms. The mean bond length averages each kind of bond's median. The formation energy is from the elements' crystals and molecules, whose runs had their own cutoff and k-meshes, with no correction. The electrons' responses are plain r²SCAN's. The spectrum is our DFT code's, of independent electrons on a 2×2×2 mesh, with the empty bands raised by HSE06's shift. Tauc's line is fitted where α is 100,000 to 400,000 per cm. The index is at 1550 nm, from that spectrum alone. The index leaves out the defects' absorption, below the Tauc gap or under 0.25 eV in r²SCAN. A nearly gapless cell's index can be a fifth from the others'. The gap between a cell's HSE06 levels is left out where its gap at Γ in r²SCAN+rVV10 is under 0.25 eV, as such a cell may have a lower state with spin.", "check_against_measurements": {"summary": "Against measurements on chalcogenide films and glasses, this method's mean error, and its root-mean-square error in a change, were: density 3% low and 4% (32 cases, and 1 with no value); Young's modulus 14% low and 20% (32 cases); index 7% high and 11% (18 cases); dielectric constant κ 4% high and 24% (8 cases, and 2 with no value); Tauc gap 22% low and 29% (27 cases). Over amorphous materials of all sorts, they were 1% high and 2% for 50 bond lengths, and 1% high and 13% for 53 coordination numbers. Between like materials the Tauc gap did no better than predicting no change. There were too few cases to judge dielectric constant κ. No formation energy or thermal conductivity was compared. The check didn't have our DFT code's relaxation, spectra and levels, so the errors with those are untested.", "properties": {"density": {"bar": "met", "least_change_taken_as_resolved": "10%"}, "Young's modulus": {"bar": "missed, with an error in a change of 20%, against a bar of 13% and 44% for predicting no change", "least_change_taken_as_resolved": "22%"}, "refractive index": {"bar": "missed, with an error in a change of 11%, against a bar of 3.5% and 22% for predicting no change", "least_change_taken_as_resolved": "13%"}, "mean bond length": {"bar": "missed, with an error in a change of 2.7% among films, against a bar of 2% and 22% for predicting no change", "least_change_taken_as_resolved": "4%"}, "mean coordination number": {"bar": "missed, with an error in a change of 13% (15% among films), against a bar of 10% and 69% for predicting no change", "least_change_taken_as_resolved": "17%"}}, "failed": {"Tauc gap, between like materials": "an error in a change of 29%, against a bar of 9% and 24% for predicting no change"}}, "atoms_in_the_cell": {"S": 6, "Sb": 18, "Sn": 11, "Te": 62}, "density_g_per_cm3": 5.824, "youngs_modulus_gpa": null, "mean_coordination": 2.804, "mean_bond_length_angstrom": 2.886, "formation_energy_ev_per_atom": -0.028, "refractive_index": null, "tauc_gap_ev": 0.371, "bulk_modulus_gpa": null, "shear_modulus_gpa": null, "hse06_gap_between_levels_at_gamma_ev": null, "failures": ["It gave no response to a field. As VASP had left it, its gap in r²SCAN is under 0.25 eV, which is too narrow for a finite field."], "structure_from_the_learned_potential": {"cubic_cell_side_angstrom": 14.77, "positions_angstrom": {"S": [[12.32, 10.628, 12.261], [4.494, 1.268, 2.643], [8.758, 12.456, 12.95], [8.532, 1.55, 3.124], [13.475, 2.291, 11.454], [13.821, 0.689, 2.063]], "Sb": [[6.77, 12.061, 11.212], [2.668, 12.213, 9.926], [0.379, 5.308, 7.786], [8.701, 13.938, 4.273], [2.57, 5.284, 1.032], [3.281, 12.712, 2.843], [12.205, 2.471, 9.357], [13.486, 4.685, 12.302], [10.107, 12.646, 8.32], [4.001, 6.263, 9.609], [8.651, 3.339, 4.822], [4.155, 1.904, 4.97], [14.412, 9.264, 6.25], [6.385, 4.697, 7.492], [9.031, 0.575, 11.395], [0.095, 12.563, 0.505], [5.956, 2.874, 1.279], [6.613, 11.035, 0.111]], "Sn": [[12.909, 8.324, 11.202], [12.316, 9.391, 0.337], [13.806, 5.484, 3.093], [10.388, 9.37, 6.134], [5.461, 5.691, 13.53], [11.38, 1.898, 2.401], [9.925, 10.424, 12.284], [1.514, 1.518, 2.184], [4.07, 9.127, 11.239], [7.909, 7.072, 10.214], [13.761, 0.813, 14.194]], "Te": [[8.85, 7.13, 5.496], [4.091, 0.109, 9.666], [6.101, 4.617, 10.754], [3.652, 11.56, 12.943], [0.414, 13.788, 11.35], [12.672, 5.328, 9.284], [1.898, 1.298, 10.873], [1.25, 10.377, 13.787], [4.212, 11.724, 5.421], [7.615, 13.96, 9.277], [6.162, 10.284, 3.933], [2.304, 14.311, 0.169], [12.42, 12.923, 6.204], [6.527, 8.399, 12.658], [3.917, 3.067, 14.132], [0.656, 11.647, 3.128], [5.536, 14.761, 12.374], [12.161, 9.579, 8.279], [8.372, 11.309, 6.111], [10.384, 0.2, 6.526], [2.93, 6.154, 5.672], [5.893, 14.473, 5.981], [8.971, 5.291, 1.559], [11.908, 3.495, 4.981], [1.479, 5.022, 11.389], [6.139, 4.679, 4.598], [13.998, 1.667, 5.22], [11.646, 4.517, 0.764], [10.556, 13.215, 0.504], [10.447, 6.687, 11.897], [3.479, 3.896, 8.011], [8.696, 10.07, 1.753], [9.679, 8.355, 14.198], [5.002, 10.806, 8.963], [2.134, 8.567, 4.334], [5.088, 6.393, 1.587], [11.342, 13.57, 3.141], [7.675, 1.774, 7.035], [14.009, 13.521, 8.691], [13.419, 6.608, 5.847], [8.744, 10.133, 9.823], [4.373, 10.051, 1.681], [1.976, 0.022, 4.677], [9.336, 5.441, 7.626], [6.546, 13.317, 1.908], [8.011, 4.208, 13.984], [1.374, 12.261, 7.327], [9.594, 3.161, 10.434], [12.148, 9.855, 3.983], [0.871, 7.716, 1.982], [11.453, 14.082, 10.556], [1.591, 8.285, 8.234], [13.965, 7.435, 13.882], [0.947, 9.675, 10.57], [14.559, 3.584, 14.754], [11.585, 7.484, 2.613], [2.003, 4.13, 3.849], [0.31, 2.314, 7.659], [10.821, 1.053, 14.264], [2.641, 6.791, 13.149], [7.123, 0.499, 0.008], [5.753, 7.502, 7.743]]}}, "structure_relaxed_by_dft": {"cubic_cell_side_angstrom": 14.9, "positions_angstrom": {"S": [[12.287, 10.848, 12.462], [4.485, 1.229, 2.658], [8.716, 12.647, 13.09], [8.911, 1.659, 3.004], [13.495, 2.412, 11.642], [13.951, 0.7, 2.105]], "Sb": [[6.789, 12.419, 11.358], [2.712, 12.282, 10.008], [0.492, 5.358, 7.733], [8.87, 14.24, 4.378], [2.618, 5.309, 1.208], [3.275, 12.742, 2.708], [12.369, 2.605, 9.435], [13.8, 4.776, 12.358], [10.164, 12.91, 8.369], [4.104, 6.458, 9.675], [8.811, 3.494, 4.705], [4.187, 1.563, 5.067], [14.361, 9.249, 6.41], [6.615, 4.737, 7.506], [9.07, 0.787, 11.339], [0.095, 12.52, 0.272], [6.071, 2.746, 1.312], [6.65, 11.151, 0.203]], "Sn": [[12.973, 8.602, 11.392], [12.262, 9.654, 0.385], [13.941, 5.649, 3.094], [10.329, 9.591, 6.184], [5.51, 5.649, 13.724], [11.603, 1.937, 2.385], [9.881, 10.591, 12.401], [1.552, 1.514, 2.154], [4.159, 9.229, 11.342], [8.105, 7.186, 10.361], [13.891, 0.732, 14.354]], "Te": [[8.762, 7.408, 5.384], [4.025, 0.135, 9.808], [6.089, 4.765, 10.989], [3.838, 11.61, 13.056], [0.386, 13.75, 11.517], [12.846, 5.403, 9.443], [1.757, 1.192, 11.03], [1.43, 10.255, 13.895], [4.05, 11.774, 5.446], [7.609, 14.241, 9.3], [6.319, 10.517, 3.945], [2.255, 14.352, 0.104], [12.536, 12.955, 6.314], [6.561, 8.39, 12.726], [4.031, 3.045, 14.325], [0.595, 11.709, 2.934], [5.612, 0.098, 12.473], [12.106, 9.434, 8.349], [8.353, 11.594, 6.163], [10.546, 0.278, 6.599], [2.82, 6.188, 5.776], [5.595, 14.085, 6.022], [9.181, 5.346, 1.595], [12.005, 3.351, 4.968], [1.662, 5.168, 11.505], [6.132, 4.657, 4.713], [14.221, 1.57, 5.26], [11.807, 4.418, 0.714], [10.644, 13.277, 0.58], [10.69, 6.808, 12.126], [3.307, 4.087, 8.219], [8.675, 10.1, 1.893], [9.68, 8.422, 14.314], [5.02, 10.806, 9.051], [2.089, 8.64, 4.457], [5.162, 6.38, 1.664], [11.449, 13.693, 3.199], [7.864, 1.755, 6.786], [14.033, 13.435, 8.862], [13.431, 6.597, 5.846], [8.726, 10.294, 9.926], [4.443, 10.105, 1.778], [1.876, 14.812, 4.614], [9.413, 5.59, 7.384], [6.572, 13.429, 1.985], [8.096, 4.31, 14.164], [1.319, 12.244, 7.487], [9.67, 3.294, 10.222], [12.275, 10.031, 4.131], [0.998, 7.717, 2.067], [11.456, 14.33, 10.614], [1.706, 8.23, 8.256], [14.161, 7.869, 14.015], [1.191, 9.589, 10.701], [14.696, 3.483, 14.82], [11.725, 7.725, 2.671], [1.972, 4.1, 3.823], [0.465, 2.31, 7.643], [10.964, 1.014, 14.532], [2.804, 6.872, 13.337], [7.241, 0.414, 0.001], [5.907, 7.531, 7.81]]}}, "structure_as_vasp_had_left_it": {"cubic_cell_side_angstrom": 14.902, "positions_angstrom": {"S": [[12.287, 10.856, 12.473], [4.485, 1.229, 2.662], [8.709, 12.641, 13.096], [8.92, 1.674, 2.997], [13.485, 2.409, 11.67], [13.962, 0.701, 2.111]], "Sb": [[6.78, 12.39, 11.322], [2.718, 12.294, 10.013], [0.472, 5.366, 7.75], [8.868, 14.258, 4.385], [2.612, 5.305, 1.209], [3.287, 12.747, 2.685], [12.359, 2.583, 9.458], [13.787, 4.782, 12.369], [10.175, 12.908, 8.363], [4.089, 6.449, 9.682], [8.828, 3.518, 4.69], [4.184, 1.567, 5.074], [14.37, 9.254, 6.403], [6.624, 4.731, 7.524], [9.051, 0.765, 11.348], [0.096, 12.537, 0.255], [6.072, 2.762, 1.317], [6.645, 11.166, 0.167]], "Sn": [[12.973, 8.614, 11.381], [12.26, 9.672, 0.384], [13.928, 5.637, 3.102], [10.339, 9.6, 6.182], [5.509, 5.663, 13.736], [11.609, 1.923, 2.383], [9.882, 10.594, 12.409], [1.566, 1.513, 2.161], [4.158, 9.199, 11.323], [8.1, 7.18, 10.374], [13.917, 0.729, 14.367]], "Te": [[8.76, 7.414, 5.406], [4.031, 0.164, 9.799], [6.086, 4.765, 11.003], [3.852, 11.596, 13.034], [0.395, 13.762, 11.518], [12.829, 5.398, 9.462], [1.756, 1.214, 11.027], [1.416, 10.249, 13.884], [4.047, 11.76, 5.435], [7.61, 14.237, 9.28], [6.327, 10.518, 3.922], [2.274, 14.358, 0.099], [12.555, 12.961, 6.306], [6.568, 8.395, 12.744], [4.028, 3.055, 14.327], [0.595, 11.717, 2.917], [5.624, 0.111, 12.45], [12.103, 9.437, 8.357], [8.36, 11.604, 6.152], [10.556, 0.29, 6.604], [2.81, 6.174, 5.803], [5.584, 14.072, 6.029], [9.195, 5.357, 1.605], [12.019, 3.354, 4.965], [1.645, 5.178, 11.498], [6.128, 4.658, 4.725], [14.239, 1.565, 5.281], [11.823, 4.41, 0.716], [10.605, 13.267, 0.587], [10.699, 6.806, 12.133], [3.274, 4.056, 8.207], [8.689, 10.133, 1.872], [9.682, 8.426, 14.318], [5.033, 10.82, 9.049], [2.085, 8.636, 4.472], [5.166, 6.379, 1.678], [11.452, 13.692, 3.201], [7.874, 1.762, 6.771], [14.04, 13.418, 8.854], [13.409, 6.601, 5.859], [8.73, 10.293, 9.928], [4.443, 10.102, 1.759], [1.875, 14.805, 4.613], [9.421, 5.591, 7.406], [6.567, 13.437, 1.976], [8.094, 4.314, 14.178], [1.332, 12.232, 7.471], [9.66, 3.284, 10.233], [12.286, 10.031, 4.123], [0.993, 7.718, 2.077], [11.466, 14.338, 10.61], [1.694, 8.223, 8.267], [14.168, 7.887, 14.013], [1.182, 9.624, 10.707], [14.712, 3.49, 14.833], [11.714, 7.719, 2.665], [1.964, 4.085, 3.816], [0.483, 2.275, 7.683], [10.982, 0.993, 14.526], [2.801, 6.877, 13.34], [7.241, 0.432, 14.896], [5.91, 7.53, 7.828]]}}, "notes_on_the_results": {"why_null": "Values of hse06_gap_between_levels_at_gamma_ev and refractive_index that aren't known to be sound are left out. Values of youngs_modulus_gpa, bulk_modulus_gpa and shear_modulus_gpa that aren't known to be sound are left out."}, "run_times": ["melt and quench on a learned NEP in LAMMPS, and an anneal on PET-MAD-S 1.6, 6 runs (97 to 103 atoms): 889 to 1,090 s each on 4 vCPUs (AMD EPYC, Intel Xeon).", "r²SCAN+rVV10 relaxation in our DFT code, 6 runs (97 to 103 atoms): 82 to 217 s each on 8 vCPUs (AMD EPYC).", "r²SCAN optical spectrum and HSE06 levels in our DFT code, 6 runs (97 to 103 atoms): 164 to 561 s each on 16 vCPUs (AMD EPYC, Intel Xeon)."]}